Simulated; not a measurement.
{"formula": "NaPbBiS3", "space_group": "P2_1/m", "property": "refractive index and optical absorption", "method": {"name": "r²SCAN+rVV10 by independent particles, moved to HSE06's gap, without excitons, local fields, phonons or spin–orbit coupling", "program": "dft", "known_error": "In our tests on 54 crystals with direct gaps over 1.2 eV, it missed the refractive index measured below the gap by 3% on average, while Abbe numbers were about a quarter too high, and absorption near the edge was often only half the measured."}, "notes": ["If p, d or f levels of Pb and Bi form a band edge, spin–orbit coupling mixes them, which can brighten a weak or forbidden transition, though not one that parity forbids, and can shrink the spread between polarisations.", "The onsets share the error of HSE06's gap. In our tests on 56 compounds of Tl, Pb or Bi, HSE06 without spin–orbit coupling missed the measured gap by 0.5 eV on average, and was usually too wide.", "The remaining notes are on the crystal's structure and ground state.", "The ground state's two gaps alone don't show whether spin–orbit coupling has inverted the bands.", "Without spin–orbit coupling, the gap in r²SCAN+rVV10 of a compound of Pb, Bi or Po can be far wider than the real one, as it is in PbTe and Bi₂Te₃.", "With spin–orbit coupling a gap in r²SCAN+rVV10 is usually too narrow, unless the bands are inverted, so it needn't be nearer the real one than the gap without."], "caution": "Some of these results are doubtful; see the notes after them.", "structure": {"cell": {"a": 7.139, "b": 4.072, "c": 10.129, "beta": 90.4}, "sites": [["Na", "2e", 0.2504, 0.25, 0.501], ["Pb", "2e", 0.5795, 0.25, 0.1775], ["Bi", "2e", 0.9144, 0.25, 0.8217], ["S", "2e", 0.2316, 0.25, 0.0073], ["S", "2e", 0.5938, 0.25, 0.668], ["S", "2e", 0.9242, 0.25, 0.3303]], "relaxed_in": "r²SCAN+rVV10", "starting_structure": "a calculated one from the Alexandria database"}, "values": {"refractive_index_at_long_wavelengths": 3.11, "electronic_permittivity": 9.7, "refractive_index_at_589_nm": 3.63, "refractive_index_at_589_nm_by_polarisation": {"nearly perpendicular to the ab plane": 3.5, "along b": 3.7, "at 4° from a": 3.7}, "birefringence_at_long_wavelengths": 0.12, "birefringence_at_589_nm": 0.202, "abbe_number": null, "onset_of_direct_absorption_at_1_per_μm_eV": 2.15, "onset_above_band_gap_eV": 0.49, "onset_of_direct_absorption_at_10_per_μm_eV": 2.7, "direct_absorption_at_589_nm_per_μm": 0.84, "efficiency_of_an_ideal_solar_cell_0.5_μm_thick_by_direct_absorption_percent": 16.7}, "ground_state": {"method": "r²SCAN+rVV10", "program": "dft", "energy_above_hull_meV_per_atom": 12, "magnetic_order": "none"}, "notes_on_the_results": {"notes": ["Every transition is moved up by 0.29 eV, which makes the least direct gap 1.80 eV, as in HSE06. The band gap in HSE06 is 1.66 eV, and without phonons nothing is absorbed between the two.", "The transition across r²SCAN+rVV10's least direct gap, at Γ, is weak: its Kane energy 2|p|²/m is 0.54 eV, as a mean over polarisations. The first transition at that point whose mean Kane energy is 1 eV or more lies 0.95 eV higher.", "Direct absorption that is under 1 per μm, but can still matter in a thick piece, begins at the least direct gap of 1.80 eV.", "Some polarisation reaches 1 per μm at 1.88 eV, and at 2.34 eV all of them do, a spread of 0.46 eV. The first polarisation lies at 4° from c and the last along b, 90° apart.", "Up to 9 eV, the mean ε₂, smoothed by 0.1 eV, has peaks of 28 at 3.8 eV and 4.2 at 7.3 eV.", "Light of 589 nm lies above the direct gap, so the index there is the real part of a complex one, which we haven't tested and which can change fast with the wavelength. The mean index rises by 0.5793 from 656 to 486 nm, for an Abbe number of 4.6, which doesn't count, since the crystal absorbs at or near those wavelengths.", "Sunlight (AM1.5G) offers 23.8 mA/cm² above the band gap of 1.66 eV, of which a film 500 nm thick on a mirror, with no reflection at its front, absorbs 13.5 by direct transitions. With only the radiative loss of a perfect absorber with that gap, a film's efficiency would be 16.7%.", "Spin–orbit coupling, which is left out, narrows the least direct gap by 0.56 eV, and may move the onsets by as much. The absorption at 589 nm could then be much stronger. A solar cell's efficiency could be far from this one."]}, "run_times": {"this_property": ["HSE06 single point with band energies (12 atoms, 72 k-points, bands at 6 k-points): 18 s on 16 vCPUs (AMD EPYC).", "r²SCAN+rVV10 single point with independent-particle optics (12 atoms, 60 k-points, 30-point k-mesh for the optics, 111 bands, k·p interpolation between the k-points): 63 s on 4 vCPUs (Intel Xeon).", "r²SCAN+rVV10 single point with independent-particle optics (12 atoms, 60 k-points, 1 k-point for the optics, 22 empty bands): 42 s on 4 vCPUs (Intel Xeon).", "Together these used 12 vCPU-minutes."]}}